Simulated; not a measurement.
{"formula": "TeSe", "space_group": "Fddd", "property": "relaxed structure and formation energy", "method": {"name": "r²SCAN+rVV10", "program": "dft", "known_error": "On crystals of molecules or chains in our tests, it missed measured formation enthalpies by 0.07 eV per atom and volumes by 3% on average. Its competing phases and elements may have used any of our builds. Put on one zero, their energies agreed within 0.13 meV per atom in nine of ten, but about one magnetic run in fifty ended in another state."}, "notes": ["The values with spin–orbit coupling rest on a further run, with no atom moved. All the others leave it out.", "The hull is built from a list of measured and predicted phases of these elements, in the same method. Most of those were relaxed by a learned potential and then loosely by DFT, which in a few left the potential's cell as it was.", "The formation energy is relative to trigonal Te and trigonal Se.", "Without spin–orbit coupling, a narrow gap in r²SCAN+rVV10 of a compound of Sb, Te, Hg or Tl can be too wide as well as too narrow."], "caution": "Some of these results are doubtful; see the notes after them.", "values": {"formation_energy_eV_per_atom": 0.169, "energy_above_hull_meV_per_atom": 185, "cohesive_energy_eV_per_atom": 2.43, "band_gap_eV": 0.56, "gap_is_direct": false, "least_direct_gap_eV": 0.76, "density_g_per_cm3": 4.17, "volume_Å3_per_atom": 41.16, "magnetic_order": "none", "formation_energy_with_spin_orbit_eV_per_atom": 0.166, "band_gap_with_spin_orbit_eV": 0.58, "least_direct_gap_with_spin_orbit_eV": 0.74, "dimensions_of_bonding": 1, "is_polar": false, "nearest_neighbours_Å": {"Te–Se": 2.53}, "neighbours": {"Te": "2 Se at 2.53 Å (102° apart)", "Se": "2 Te at 2.53 Å (104° apart)"}, "lowest_mixture_of_other_formulas": [{"formula": "Te2Se", "space_group": "C2", "share_of_atoms": 0.5, "formation_energy_eV_per_atom": -0.019, "structure_is_from": "our own calculations"}, {"formula": "TeSe2", "space_group": "C2", "share_of_atoms": 0.5, "formation_energy_eV_per_atom": -0.014, "structure_is_from": "the Materials Project"}], "energy_above_that_mixture_meV_per_atom": 185}, "measured": ["Measured on Se0.5Te0.5 (alloy, P3121): optical gap 0.75 eV (approximate, nominal composition, optical absorption)."], "structure": {"origin_choice": 2, "cell": {"a": 4.807, "b": 13.389, "c": 20.463}, "sites": [["Te", "16f", 0.125, 0.2556, 0.125], ["Se", "16g", 0.125, 0.125, 0.2989]], "relaxed_in": "r²SCAN+rVV10", "before_relaxation": {"source": "a calculated one from the Alexandria database", "space_group": "Fddd", "origin_choice": 2, "cell": {"a": 6.223, "b": 13.245, "c": 21.852}, "sites": [["Te", "16f", 0.125, 0.2651, 0.125], ["Se", "16g", 0.125, 0.125, 0.3106]]}}, "notes_on_the_results": {"notes": ["DFT reaches this structure both by itself and after a learned potential has taken the relaxation's first steps. No distortion of lower symmetry was looked for, except any that an order of spins or orbitals brings, so the crystal may be unstable against one.", "With a gap as narrow as this crystal's, r²SCAN+rVV10 can put the wrong valley lowest, as it does in Ge.", "The crystal's relaxation moved far from the starting structure.", "The strongest bonds, judged by their lengths, form chains, and the shortest contact between those is Te–Te at 3.50 Å.", "Another structure of this formula, one from the Materials Project in space group P1, lies 184 meV per atom below the crystal. That structure has a formation energy of −0.015 eV per atom and 30.1 Å³ per atom, and is listed with 6 atoms in its primitive cell. On its own mesh of k-points, that structure's gap is 0.8 eV in r²SCAN+rVV10 (a full calculation, which looks between those k-points, may find it up to 1 eV narrower, or closed).", "No moments survive from a start with parallel spins.", "The band gap is indirect, from Γ to a point near k = (0.13, 1, 1). The least direct gap lies at Γ. Here k is in the reciprocal axes of the conventional cell."]}, "run_times": {"relaxation_and_ground_state": ["The learned potential PET-MAD, first guess at the structure, which DFT may not use (8 atoms): 13 s on 4 vCPUs (AMD EPYC).", "r²SCAN+rVV10 single point, 3 runs (8 atoms): from 9 s (40 k-points) to 18 s (24 k-points, spin-polarised) on 4 vCPUs (AMD EPYC), summing to 44 s.", "r²SCAN+rVV10 relaxation, 3 runs (8 atoms): from 24 s (45 k-points, 6 steps) to 34 s (48 k-points, 9 steps) on 4 vCPUs (AMD EPYC), summing to 83 s.", "r²SCAN+rVV10 relaxation (8 atoms, 160 k-points, 6 steps): 16 s on 16 vCPUs (AMD EPYC).", "r²SCAN+rVV10 single point with band energies (8 atoms, 80 k-points, bands at 83 k-points): 9 s on 16 vCPUs (AMD EPYC).", "r²SCAN+rVV10 single point with band energies, 3 runs (8 atoms, 80 k-points): from 16 s (bands at 15 k-points) to 18 s (bands at 16 k-points) on 4 vCPUs (AMD EPYC), summing to 51 s.", "r²SCAN+rVV10+SOC single point with band energies (8 atoms, 40 k-points, bands at 11 k-points): 13 s on 16 vCPUs (AMD EPYC).", "Together these used 23 vCPU-minutes."]}}